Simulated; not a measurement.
{"material": "amorphous GeO₂", "defect": "In in place of Ge", "method": "These results are calculated by density functional theory, in the hybrid HSE06 unless a key names another functional. The film is modelled by 6 periodic cells, with no surface, which were chosen from 11 for a low energy and a wide gap. First the learned potential PET-MAD-S 1.6 quenched them from the melt at about 60 K/ps, with springs to keep hot anions from pairing. r²SCAN then aged each by keeping whichever of over 100 local disturbances lowered it, and r²SCAN+rVV10 relaxed it to zero stress. Plain r²SCAN then relaxed its atoms once more. Each site is a random Ge atom of a cell. The film only relaxes about the defect, and isn't melted or annealed with it, so an impurity that was there during growth may be bonded otherwise. Our plane-wave PAW DFT code relaxed each charge at fixed volume and spin, first in r²SCAN (500 eV) from distorted starts and from the neighbouring charges' structures, and then in HSE06 (450 eV) from the best of those, at the k-point (¼, ¼, ¼), with Γ too for the band edges. Spin–orbit coupling and zero-point motion are left out. Charged cells have Kumagai and Oba's correction, and vertical levels that of Gake et al., both in our own code, with the film's dielectric constants from perturbation theory in r²SCAN, at Γ in one to three of its cells.", "known_error": "In our tests, mostly on vacancies, H and main-group guests in oxides and nitrides, a site's thermodynamic level in HSE06 moved by 0.05 eV in VASP at the same structures (root mean square), by 0.2 in a cell four times as large, and by 0.2 with 60% more starts, which moved a mean of six sites by 0.1. Most hardly moved, and a few by 1 eV or more. Those starts moved HSE06's vertical levels by 0.4 eV, and formation energies in both HSE06 and r²SCAN by 0.2, apart from two sites in Si₃N₄. Where we compared them, HSE06's gaps of such cells lay from about 1.5 eV under measured ones (SiO₂ and AlN) to about 1 over (Nb₂O₅), so whether a level near an edge is in a real film's gap isn't settled.", "check_against_measurements": "In HSE06, eleven vertical levels in amorphous oxides were 0.9 eV from measured absorption, photoemission and detrapping energies (root mean square), which misses our bar of 0.6, though an absorption also has the attraction that these leave out. The error in a change was 1.2 eV, against 2.1 for predicting none. HSE06's thermodynamic levels in two silicate glasses failed against redox potentials in melts: under 80% of pairs were in order, and changes were worse than predicting none. A melt compensates each charge and these cells don't, and the errors follow the defect's charge, by about 1 eV for each unit.", "definitions": "A level is the Fermi level at which two relaxed charges are equal in energy, whatever barrier lies between them. A vertical level keeps the atoms of its first charge, and has no attraction between electron and hole. Each method's edges are its own highest filled and lowest empty levels of the same cell with nothing added. They can be tail states, and they and the film's own traps can lie on the miscoordinated atoms that a fast quench leaves. U is the level at which a charge gains an electron less that at which it loses one. It is given only at sites where every carrier is on or beside the defect, and the spin on the In changes in both steps with no bond between anions made or broken, so its mean needn't be the difference of the mean levels. A carrier counts as spread if under about half of it lies in a sphere of 15 atoms' volume. So small a cell can't hold a shallow, hydrogen-like state. A state with no unpaired electron is spin-restricted. Each method has its own state of each charge, which is the lowest that it found, except that one with a spread carrier has to be 0.7 eV lower to count, and one with a carrier trapped elsewhere 0.5 eV. Charges that weren't tried can be lower, as the film itself can trap further carriers. A bond is any contact within 0.45 Å of the covalent radii's sum that no third atom bridges at over 80°. Formation energies have the Fermi level at the method's own valence edge, and exchange atoms with tetragonal In and Ge. They leave out what the glass itself gained, where undoing the defect shows a gain. If the In held all the change, its formal valence would be the charge plus 4. An atom's spin or share is that in its Voronoi cell.", "charges_tried": ["0", "−1", "−2"], "charges_left_out_as_too_large_for_the_cell": ["−3"], "site": "4 of 6", "place_angstrom": [10.84, 10.35, 6.32], "bonds_of_the_Ge_that_was_there_in_r2scan": "O at 1.72, O at 1.75, O at 1.76, O at 1.78 Å", "the_host_cells_atoms_by_number_of_bonds_in_r2scan": {"Ge": {"4": 35, "5": 1}, "O": {"2": 71, "3": 1}}, "structure_before_relaxing_made_from_the_r2scan_host": {"lattice_angstrom": [[11.869, 0.055, -0.05], [0.055, 12.059, -0.165], [-0.05, -0.165, 12.231]], "positions_angstrom": {"Ge1": [2.55, 2.88, 2.69], "Ge2": [0.16, 8.13, 9.55], "Ge3": [2.22, 9.86, 6.77], "Ge4": [2.23, 8.12, 4.3], "Ge5": [9.19, 2.96, 6.04], "Ge6": [11.21, 7.44, 3.66], "Ge7": [11.16, 3.97, 8.07], "Ge8": [5.9, 1.23, 11.0], "Ge9": [8.82, 8.25, 9.52], "Ge10": [4.68, 5.85, 8.45], "Ge11": [6.89, 10.37, 10.67], "Ge12": [6.5, 4.24, 6.69], "Ge13": [1.86, 4.73, -0.04], "Ge14": [11.54, 9.73, 1.49], "Ge15": [11.7, 7.22, 0.14], "Ge16": [7.9, 3.45, 0.23], "Ge17": [6.11, 8.48, 0.77], "Ge18": [5.13, 2.55, 4.39], "Ge19": [2.1, 11.96, 1.6], "Ge20": [2.7, 9.53, 9.87], "Ge21": [6.92, 7.27, 6.94], "Ge22": [1.34, 5.29, 4.46], "Ge23": [8.05, 2.07, 3.3], "Ge24": [4.08, 11.91, 5.46], "Ge25": [1.48, 6.04, 7.77], "Ge26": [4.33, 10.14, 2.8], "Ge27": [8.66, 8.74, 4.87], "Ge28": [9.0, 0.45, 7.82], "Ge29": [9.6, 11.22, 3.54], "Ge30": [2.97, 0.39, 11.22], "Ge31": [4.07, 6.73, 11.26], "Ge32": [6.05, 11.85, 8.08], "Ge33": [8.56, 6.64, -0.04], "Ge34": [0.94, 2.29, 9.94], "Ge35": [9.85, 2.2, 10.27], "O36": [4.37, 1.22, 11.84], "O37": [3.28, 5.21, 11.53], "O38": [9.49, 7.68, 3.72], "O39": [2.87, 8.48, 5.87], "O40": [5.21, 7.05, 7.27], "O41": [9.08, 0.69, 3.06], "O42": [11.48, 9.03, -0.09], "O43": [8.48, 9.67, 10.5], "O44": [2.34, 1.27, 9.86], "O45": [1.59, 5.37, 6.18], "O46": [4.82, 11.51, 6.96], "O47": [8.25, 10.3, 4.19], "O48": [10.06, 11.11, 7.69], "O49": [2.01, 1.22, 2.9], "O50": [0.86, 10.82, 2.06], "O51": [10.17, 6.46, 0.57], "O52": [7.54, 5.65, 6.63], "O53": [7.71, 5.16, 0.26], "O54": [5.86, 9.32, 11.59], "O55": [7.14, 8.13, 5.43], "O56": [6.97, 11.96, 11.39], "O57": [2.97, 5.57, 8.55], "O58": [11.41, 1.43, 10.43], "O59": [11.81, 8.03, 2.08], "O60": [10.42, 8.44, 8.9], "O61": [5.25, 6.39, 10.01], "O62": [7.65, 2.96, 6.9], "O63": [6.16, 10.44, 9.09], "O64": [4.88, 11.04, 4.17], "O65": [0.99, 5.97, 0.82], "O66": [6.55, 1.58, 4.04], "O67": [5.6, 1.16, 9.27], "O68": [3.53, 10.83, 10.68], "O69": [0.2, 6.82, 10.7], "O70": [10.42, 4.11, 6.49], "O71": [7.63, 2.86, 1.83], "O72": [0.49, 8.37, 4.62], "O73": [2.22, 3.44, 1.09], "O74": [8.57, 6.8, 10.47], "O75": [0.52, 10.03, 7.06], "O76": [4.27, 3.02, 2.95], "O77": [3.05, 8.03, 10.7], "O78": [5.58, 4.02, 5.22], "O79": [4.06, 1.57, 5.38], "O80": [1.22, 7.71, 8.17], "O81": [4.9, 7.24, 0.55], "O82": [5.77, 9.34, 2.24], "O83": [9.91, 8.88, 6.08], "O84": [9.36, 2.65, 11.87], "O85": [0.59, 2.75, 8.27], "O86": [3.69, 11.22, 1.59], "O87": [1.74, 0.5, 0.17], "O88": [1.66, 3.67, 3.96], "O89": [2.48, 11.26, 5.71], "O90": [5.43, 4.32, 8.06], "O91": [10.85, 11.23, 4.78], "O92": [9.81, 1.43, 6.62], "O93": [7.74, 8.15, 8.17], "O94": [8.78, 1.07, 9.45], "O95": [2.99, 9.04, 3.05], "O96": [2.46, 6.46, 3.79], "O97": [8.94, 3.17, 4.34], "O98": [7.73, 7.87, 0.89], "O99": [10.05, 10.32, 2.1], "O100": [0.96, 9.63, 10.01], "O101": [9.92, 3.64, 9.26], "O102": [11.85, 5.51, 8.38], "O103": [7.47, 12.08, 7.09], "O104": [0.98, 3.76, 10.89], "O105": [3.17, 9.77, 8.22], "O106": [11.57, 5.76, 3.92], "O107": [6.6, 2.77, 11.36], "In108": [10.84, 10.35, 6.32]}}, "gap_in_hse06_ev": 5.14, "gap_in_r2scan_ev": 3.87, "levels": [{"charges": "0/−1", "above_valence_edge_in_hse06_ev": 1.83, "below_conduction_edge_in_hse06_ev": 3.3, "above_valence_edge_in_r2scan_ev": 1.04, "notes_on_hse06": ["Here the spin changes on the atoms beside the In, and hardly on the In itself."]}, {"charges": "−1/−2", "above_valence_edge_in_hse06_ev": 6.12, "below_conduction_edge_in_hse06_ev": -0.98, "above_valence_edge_in_r2scan_ev": 5.02, "notes_on_hse06": ["Here it lies above the conduction edge, so charge −2 is at best metastable.", "Here a carrier lies mainly on the film's atoms beyond the defect's first neighbours at charge −2, in a trap that the film has anyway or that the defect made."]}], "vertical_levels": [{"from_charge": "0", "to_charge": "−1", "above_valence_edge_in_hse06_ev": 4.09, "below_conduction_edge_in_hse06_ev": 1.04}, {"from_charge": "−1", "to_charge": "0", "above_valence_edge_in_hse06_ev": 0.45, "below_conduction_edge_in_hse06_ev": 4.68}], "states_in_hse06": [{"charge": "0", "unpaired_electrons": 1, "carriers": "on or beside the defect", "lowest_of_the_charges_tried_at_fermi_levels": "below 1.83 eV", "formation_energy_in_r2scan_ev": 2.25, "bonds_of_the_added_In": "O at 1.99, O at 2.02, O at 2.04, O at 2.18 Å", "atoms_with_most_spin": [{"atom": "O72", "spin": 0.75, "from_the_added_atom_angstrom": 2.6, "bonds": "Ge at 1.80 Å"}, {"atom": "O59", "spin": 0.2, "from_the_added_atom_angstrom": 3.9, "bonds": "Ge at 1.75, Ge at 1.78 Å"}], "other_minima": [{"uncorrected_energy_over_this_in_hse06_ev": 0.34, "unpaired_electrons": 1}, {"uncorrected_energy_over_this_in_hse06_ev": 0.52, "unpaired_electrons": 1}], "unpaired_electrons_tried_in_either_method": [1], "starts": {"HSE06": 4, "r²SCAN": 11}, "largest_force_ev_per_angstrom": 0.035, "relaxed_positions_of_atoms_that_moved_over_0.15_angstrom": {"Ge1": [2.28, 3.0, 2.79], "Ge2": [0.1, 8.08, 9.29], "Ge4": [2.34, 8.23, 4.36], "Ge5": [9.35, 2.71, 6.02], "Ge6": [10.59, 7.49, 4.04], "Ge7": [11.3, 3.69, 8.02], "Ge8": [5.83, 1.23, 11.28], "Ge9": [8.82, 8.37, 9.36], "Ge12": [6.66, 4.34, 6.61], "Ge14": [11.65, 9.66, 1.76], "Ge15": [11.74, 7.15, -0.06], "Ge18": [5.04, 2.68, 4.35], "Ge19": [2.03, 12.0, 1.94], "Ge20": [2.62, 9.41, 9.95], "Ge21": [6.81, 7.38, 6.87], "Ge22": [1.14, 5.45, 4.57], "Ge23": [8.02, 2.09, 3.13], "Ge25": [1.59, 5.85, 7.77], "Ge26": [4.48, 10.24, 2.99], "Ge27": [8.27, 8.67, 4.46], "Ge28": [8.85, 0.23, 7.82], "Ge29": [9.39, 11.24, 3.07], "Ge30": [2.9, 0.18, 11.49], "Ge32": [5.94, 12.16, 8.23], "Ge33": [8.57, 6.78, -0.14], "Ge34": [0.97, 2.1, 10.03], "Ge35": [9.84, 2.03, 10.23], "O36": [4.32, 0.96, 12.09], "O37": [3.34, 5.15, 11.71], "O38": [8.91, 7.33, 3.48], "O41": [8.59, 0.57, 2.52], "O42": [12.14, 8.82, 0.32], "O43": [8.56, 9.78, 10.36], "O44": [2.32, 1.03, 10.09], "O45": [1.82, 5.27, 6.16], "O46": [4.57, 11.94, 7.23], "O47": [8.1, 10.22, 3.72], "O48": [9.49, 10.72, 7.4], "O49": [1.76, 1.36, 3.09], "O50": [0.97, 10.7, 2.41], "O51": [10.16, 6.76, 0.57], "O52": [7.54, 5.84, 6.44], "O53": [7.79, 5.24, -0.07], "O54": [5.95, 9.35, 11.46], "O55": [6.88, 8.37, 5.42], "O57": [3.07, 5.43, 8.58], "O58": [11.41, 1.36, 10.59], "O59": [11.6, 8.23, 2.82], "O60": [10.38, 8.38, 8.6], "O62": [7.84, 3.11, 6.8], "O63": [6.21, 10.68, 9.1], "O64": [5.08, 10.96, 4.47], "O65": [0.9, 5.88, 0.68], "O66": [6.4, 1.81, 3.71], "O67": [5.58, 1.36, 9.56], "O68": [3.35, 10.59, 10.98], "O69": [-0.07, 6.84, 10.51], "O70": [10.66, 3.79, 6.4], "O71": [8.04, 3.35, 1.95], "O72": [0.68, 8.84, 4.7], "O73": [2.11, 3.34, 1.11], "O74": [8.63, 6.97, 10.39], "O75": [0.62, 10.03, 7.19], "O76": [3.96, 3.33, 3.15], "O77": [2.94, 7.82, 10.62], "O80": [1.22, 7.53, 8.05], "O81": [4.83, 7.4, 0.55], "O82": [5.83, 9.56, 2.13], "O83": [9.92, 8.65, 5.28], "O84": [9.22, 2.58, 11.74], "O85": [0.69, 2.44, 8.33], "O86": [3.69, 11.5, 2.07], "O87": [1.68, 0.37, 0.45], "O88": [1.17, 3.94, 3.75], "O90": [5.67, 4.38, 8.05], "O91": [10.58, 11.5, 4.27], "O92": [9.85, 1.24, 6.79], "O93": [7.63, 8.25, 8.11], "O94": [8.84, 0.81, 9.49], "O95": [3.32, 8.96, 3.14], "O96": [2.19, 6.6, 3.78], "O97": [9.15, 2.68, 4.31], "O99": [10.09, 10.39, 1.68], "O100": [0.87, 9.49, 9.96], "O101": [10.0, 3.41, 9.15], "O102": [12.0, 5.23, 8.34], "O103": [7.25, 12.47, 7.14], "O104": [1.12, 3.66, 10.81], "O106": [11.34, 6.06, 4.6], "O107": [6.36, 2.75, 11.89], "In108": [10.92, 10.46, 5.97]}}, {"charge": "−1", "unpaired_electrons": 0, "lowest_of_the_charges_tried_at_fermi_levels": "above 1.83 eV", "formation_energy_in_r2scan_ev": 3.29, "correction_included_in_hse06_ev": 0.25, "bonds_of_the_added_In": "O at 1.99, O at 2.04, O at 2.06, O at 2.12 Å", "unpaired_electrons_tried_in_either_method": [0], "starts": {"HSE06": 2, "r²SCAN": 9}, "largest_force_ev_per_angstrom": 0.035, "relaxed_positions_of_atoms_that_moved_over_0.15_angstrom": {"Ge1": [2.31, 2.98, 2.77], "Ge2": [0.14, 8.07, 9.33], "Ge4": [2.18, 8.24, 4.39], "Ge5": [9.32, 2.72, 6.04], "Ge6": [10.91, 7.67, 4.06], "Ge7": [11.28, 3.73, 8.03], "Ge8": [5.84, 1.21, 11.26], "Ge9": [8.82, 8.36, 9.35], "Ge12": [6.63, 4.31, 6.61], "Ge14": [11.62, 9.62, 1.66], "Ge15": [11.73, 7.18, -0.04], "Ge18": [5.05, 2.67, 4.34], "Ge19": [2.02, 11.96, 1.89], "Ge21": [6.87, 7.36, 6.83], "Ge22": [1.17, 5.42, 4.57], "Ge23": [8.04, 2.08, 3.15], "Ge25": [1.59, 5.88, 7.75], "Ge26": [4.4, 10.18, 2.99], "Ge27": [8.4, 8.61, 4.43], "Ge28": [8.92, 0.23, 7.86], "Ge29": [9.42, 11.22, 3.12], "Ge30": [2.91, 0.2, 11.46], "Ge32": [5.98, 12.11, 8.22], "Ge33": [8.56, 6.75, -0.17], "Ge34": [0.97, 2.15, 10.03], "O36": [4.32, 0.99, 12.07], "O37": [3.35, 5.14, 11.66], "O38": [9.17, 7.39, 3.46], "O41": [8.61, 0.56, 2.56], "O42": [11.98, 8.91, 0.12], "O43": [8.54, 9.76, 10.37], "O44": [2.33, 1.09, 10.08], "O45": [1.82, 5.21, 6.17], "O46": [4.63, 11.91, 7.2], "O47": [8.13, 10.18, 3.74], "O48": [9.61, 10.74, 7.48], "O49": [1.79, 1.33, 3.05], "O50": [0.93, 10.69, 2.34], "O51": [10.17, 6.58, 0.43], "O52": [7.57, 5.78, 6.49], "O53": [7.73, 5.24, -0.06], "O55": [6.96, 8.26, 5.34], "O58": [11.42, 1.39, 10.6], "O59": [11.56, 8.07, 2.45], "O60": [10.41, 8.37, 8.66], "O62": [7.79, 3.05, 6.8], "O63": [6.18, 10.63, 9.13], "O64": [5.04, 10.95, 4.42], "O66": [6.42, 1.78, 3.74], "O67": [5.61, 1.33, 9.54], "O68": [3.4, 10.63, 10.93], "O69": [0.03, 6.8, 10.52], "O70": [10.61, 3.84, 6.43], "O71": [8.01, 3.33, 1.97], "O72": [0.5, 8.65, 4.77], "O74": [8.55, 6.96, 10.36], "O75": [0.67, 10.16, 7.29], "O76": [4.0, 3.27, 3.1], "O77": [3.0, 7.86, 10.65], "O80": [1.22, 7.55, 8.03], "O83": [9.96, 8.66, 5.36], "O84": [9.24, 2.61, 11.78], "O85": [0.67, 2.49, 8.34], "O86": [3.68, 11.43, 2.0], "O87": [1.68, 0.37, 0.41], "O88": [1.23, 3.88, 3.79], "O90": [5.62, 4.36, 8.03], "O91": [10.59, 11.5, 4.33], "O92": [9.88, 1.28, 6.83], "O93": [7.68, 8.26, 8.05], "O94": [8.85, 0.85, 9.51], "O95": [3.13, 9.01, 3.16], "O96": [2.24, 6.58, 3.83], "O97": [9.15, 2.7, 4.33], "O99": [10.09, 10.43, 1.69], "O100": [0.93, 9.5, 9.96], "O101": [9.99, 3.45, 9.18], "O102": [11.99, 5.27, 8.34], "O103": [7.31, 12.38, 7.16], "O105": [3.28, 9.72, 8.33], "O106": [11.4, 6.06, 4.54], "O107": [6.39, 2.73, 11.85], "In108": [10.99, 10.4, 6.0]}}, {"charge": "−2", "unpaired_electrons": 1, "carriers": "some trapped elsewhere in the film", "formation_energy_in_r2scan_ev": 8.31, "correction_included_in_hse06_ev": 0.93, "bonds_of_the_added_In": "O at 2.00, O at 2.06, O at 2.08, O at 2.15, O at 2.29 Å", "atoms_with_most_spin": [{"atom": "Ge4", "spin": 0.51, "from_the_added_atom_angstrom": 4.5, "bonds": "O at 1.77, O at 1.77, O at 1.78 Å"}, {"atom": "O95", "spin": 0.12, "from_the_added_atom_angstrom": 5.9, "bonds": "Ge at 1.73, Ge at 1.77 Å"}, {"atom": "O96", "spin": 0.11, "from_the_added_atom_angstrom": 5.5, "bonds": "Ge at 1.74, Ge at 1.78 Å"}], "unpaired_electrons_tried_in_either_method": [1], "starts": {"HSE06": 3, "r²SCAN": 12}, "largest_force_ev_per_angstrom": 0.026, "relaxed_positions_of_atoms_that_moved_over_0.15_angstrom": {"Ge1": [2.3, 3.05, 2.77], "Ge4": [2.45, 8.29, 3.97], "Ge5": [9.33, 2.71, 6.08], "Ge6": [10.69, 7.59, 3.97], "Ge7": [11.27, 3.78, 8.05], "Ge8": [5.85, 1.16, 11.33], "Ge9": [8.83, 8.33, 9.35], "Ge12": [6.62, 4.34, 6.66], "Ge14": [11.72, 9.52, 2.18], "Ge15": [11.71, 7.29, 0.38], "Ge17": [6.13, 8.64, 0.65], "Ge18": [5.04, 2.74, 4.34], "Ge19": [2.11, 11.93, 2.0], "Ge21": [6.81, 7.37, 6.91], "Ge22": [1.24, 5.53, 4.56], "Ge24": [4.28, 11.99, 5.52], "Ge26": [4.77, 10.27, 3.02], "Ge27": [8.28, 8.57, 4.57], "Ge28": [8.93, 0.22, 7.9], "Ge29": [9.34, 11.21, 3.21], "Ge30": [2.91, 0.19, 11.48], "Ge32": [5.99, 12.19, 8.23], "Ge33": [8.52, 6.7, -0.23], "Ge34": [0.97, 2.24, 10.09], "O36": [4.34, 0.91, 12.14], "O37": [3.26, 5.29, 11.73], "O38": [8.98, 7.37, 3.48], "O39": [2.39, 8.37, 5.74], "O40": [5.16, 7.06, 7.41], "O41": [8.5, 0.51, 2.56], "O42": [12.19, 9.01, 0.51], "O43": [8.58, 9.75, 10.35], "O44": [2.35, 1.22, 10.19], "O45": [1.87, 5.32, 6.18], "O46": [4.62, 12.06, 7.21], "O47": [8.08, 10.13, 3.84], "O48": [9.55, 10.71, 7.53], "O49": [1.87, 1.38, 3.04], "O50": [1.08, 10.71, 2.62], "O51": [10.12, 6.51, 0.34], "O52": [7.54, 5.82, 6.57], "O53": [7.67, 5.2, -0.08], "O54": [5.96, 9.26, 11.33], "O55": [6.79, 8.24, 5.39], "O57": [3.03, 5.45, 8.61], "O58": [11.43, 1.44, 10.63], "O59": [11.4, 7.66, 2.29], "O60": [10.46, 8.3, 8.78], "O61": [5.26, 6.25, 10.14], "O62": [7.78, 3.08, 6.8], "O63": [6.23, 10.68, 9.04], "O64": [5.36, 11.16, 4.42], "O65": [0.9, 5.89, 0.91], "O66": [6.41, 1.88, 3.72], "O67": [5.63, 1.36, 9.61], "O69": [0.13, 6.94, 10.87], "O70": [10.59, 3.86, 6.45], "O71": [8.12, 3.35, 2.0], "O72": [-0.29, 9.13, 4.11], "O74": [8.43, 6.93, 10.3], "O75": [0.61, 10.32, 7.03], "O76": [3.99, 3.38, 3.12], "O77": [3.09, 7.95, 10.48], "O81": [4.8, 7.51, 0.56], "O82": [6.04, 9.81, 1.92], "O83": [9.74, 8.43, 5.58], "O84": [9.23, 2.6, 11.79], "O85": [0.68, 2.56, 8.39], "O86": [3.76, 11.38, 2.14], "O87": [1.75, 0.21, 0.48], "O88": [1.23, 3.96, 3.8], "O89": [2.8, 11.09, 5.49], "O90": [5.61, 4.35, 8.08], "O91": [10.24, 11.74, 4.56], "O92": [9.91, 1.35, 6.99], "O93": [7.69, 8.31, 8.05], "O94": [8.86, 0.83, 9.56], "O95": [4.08, 8.74, 3.46], "O96": [2.36, 6.54, 3.68], "O97": [9.17, 2.64, 4.37], "O99": [10.2, 10.39, 1.93], "O101": [9.99, 3.48, 9.22], "O102": [11.96, 5.33, 8.35], "O103": [7.33, 12.48, 7.17], "O105": [3.2, 9.7, 8.09], "O106": [11.5, 6.23, 4.71], "O107": [6.38, 2.65, 12.02], "In108": [10.79, 10.28, 5.91]}}]}